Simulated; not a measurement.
{"formula": "LaAlS3", "space_group": "P2_1/c", "property": "band gap", "method": {"name": "HSE06, without phonons or spin–orbit coupling, but for the values that name the coupling", "program": "dft", "known_error": "In our tests on 150 semiconductors to which it gave 1 to 4 eV, HSE06 missed the measured gap by 0.3 eV on average, and was up to about 1 eV too narrow in ionic ones."}, "notes": ["Coordinates of k are in the reciprocal axes of the conventional cell."], "caution": "The crystal's structure or ground state is in some doubt; see the notes after the results.", "structure": {"cell": {"a": 8.88, "b": 7.291, "c": 8.169, "beta": 116.09}, "sites": [["La", "4e", 0.1252, 0.223, 0.0587], ["Al", "4e", 0.32, 0.6277, 0.9145], ["S", "4e", 0.0242, 0.5211, 0.7867], ["S", "4e", 0.253, 0.6887, 0.6104], ["S", "4e", 0.3877, 0.1841, 0.4522]], "relaxed_in": "r²SCAN", "starting_structure": "a calculated one from the Alexandria database"}, "values": {"band_gap_eV": 2.58, "gap_type": "indirect", "valence_top_at": "Γ", "conduction_bottom_at": "zone-boundary point k = (0.5, 0, 0)", "least_direct_gap_eV": 2.66, "least_direct_gap_at": "zone-boundary point k = (0.5, 0, 0)", "band_gap_with_spin_orbit_eV": 2.56}, "ground_state": {"method": "r²SCAN", "program": "dft", "energy_above_hull_meV_per_atom": 92, "band_gap_eV": 2.09, "magnetic_order": "none"}, "notes_on_the_results": {"notes": ["The gap with spin–orbit coupling is HSE06's, less the 0.02 eV that the coupling takes from the gap in r²SCAN on this structure.", "The remaining notes are on the crystal's structure and ground state.", "Another structure of this formula, one built by analogy with a form of LaGaS₃, in space group Pna2_1, lies 91 meV per atom below the crystal."]}, "run_times": {"this_property": ["HSE06 single point with band energies (20 atoms, 24 k-points, bands at 4 k-points): 28 s on 16 vCPUs (AMD EPYC).", "r²SCAN+SOC single point with band energies (20 atoms, 24 k-points, with a search for the band edges over many further k-points): 21 s on 16 vCPUs (AMD EPYC).", "Together these used 13 vCPU-minutes.", "Of these, the runs added for a study of the band edges with spin–orbit coupling (methods run: r²SCAN+SOC) used 5.6 vCPU-minutes.", "A calculation may also rest on runs that weren't added for it."]}}